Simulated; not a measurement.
{"formula": "CsKTcO4", "space_group": "P2_1/m", "property": "electric field gradients and quadrupole couplings", "method": {"name": "r²SCAN", "program": "dft", "known_error": "In our tests on 74 crystals, none a known magnet or with a U, 83 quadrupole couplings lay typically 10% from the measured ones, but small ones can be far off, and in four salts with nearly degenerate d orbitals Fe's Mössbauer splittings were mostly 1.6 to 3 times too large."}, "notes": ["The gradients are for atoms at rest. Vzz is the tensor's principal value of largest size. A coupling is the size of eQVzz/h, for the isotope's tabulated quadrupole moment Q (Stone, IAEA, INDC(NDS)-0833, 2021). A site's number counts its element's sites in the structure's order.", "The gradients are those of the magnetic state, whose order, uneven filling of the orbitals or slight distortion can give a site a gradient or an asymmetry that the structure's symmetry forbids. Where it makes a site's atoms differ, the largest is given. An NQR line leaves out the hyperfine field of that order, which would split it.", "The remaining notes are on the crystal's structure and ground state.", "r²SCAN can choose the wrong magnetic order, or give one to a crystal that really has none."], "caution": "Some of these results are doubtful; see the notes after them.", "values": {"sites": {"Cs": {"Vzz_1e21_V_per_m2": -3.39, "asymmetry": 0.04, "isotope": "133Cs", "quadrupole_coupling_size_MHz": 0.281, "highest_NQR_line_MHz": 0.06}, "K": {"Vzz_1e21_V_per_m2": -0.91, "asymmetry": 0.44, "Vzz_axis": "at 43° to its shortest bond (to O)", "isotope": "39K", "quadrupole_coupling_size_MHz": 1.33, "highest_NQR_line_MHz": 0.686}, "Tc": {"Vzz_1e21_V_per_m2": 12.0, "asymmetry": 0.19, "isotope": "99Tc", "quadrupole_coupling_size_MHz": 37.6, "highest_NQR_line_MHz": 6.24}, "O1": {"Vzz_1e21_V_per_m2": -5.45, "asymmetry": 0.69, "isotope": "17O", "quadrupole_coupling_size_MHz": 3.38, "highest_NQR_line_MHz": 0.94}, "O2": {"Vzz_1e21_V_per_m2": -5.2, "asymmetry": 0.87, "isotope": "17O", "quadrupole_coupling_size_MHz": 3.22, "highest_NQR_line_MHz": 0.871}, "O3": {"Vzz_1e21_V_per_m2": -5.34, "asymmetry": 0.85, "isotope": "17O", "quadrupole_coupling_size_MHz": 3.3, "highest_NQR_line_MHz": 0.896}}}, "structure": {"cell": {"a": 6.565, "b": 6.397, "c": 7.874, "beta": 108.42}, "sites": [["Cs", "2e", 0.2007, 0.25, 0.4367], ["K", "2e", 0.2989, 0.25, 0.9573], ["Tc", "2e", 0.7501, 0.25, 0.8227], ["O", "2e", 0.9235, 0.25, 0.0452], ["O", "2e", 0.9207, 0.25, 0.6872], ["O", "4f", 0.4273, 0.5337, 0.221]], "relaxed_in": "r²SCAN", "starting_structure": "a calculated one from the Alexandria database"}, "ground_state": {"method": "r²SCAN", "program": "dft", "energy_above_hull_meV_per_atom": 32, "magnetic_order": "ferromagnetic", "kind_of_order_is_decided_in_this_method": false}, "notes_on_the_results": {"notes": ["Where the asymmetry is near 1, Vzz's sign and axis say little.", "The remaining notes are on the crystal's structure and ground state.", "The magnetic order is undecided, since the lowest states are too close to rank with confidence.", "Without a U, the gap in r²SCAN of a compound with moments on an open d shell can be several times too narrow."]}, "run_times": {"this_property": ["r²SCAN single point with electric field gradients (14 atoms, 120 k-points, spin-polarised): 34 s on 16 vCPUs (Intel Xeon)."]}}